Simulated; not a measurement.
{"fragment": "Cu(hfac)2", "formula": "CuC10H2O4F12", "abbreviations": {"hfac": "hexafluoroacetylacetonate, C5HO2F6"}, "face": "θ-CuAl₂(101)", "about": "Part of a network of reactions for the thermal atomic layer deposition of CuAl2 on itself. The slab was cut from the crystal at rev-vdW-DF2's lattice (a = 6.044, c = 4.870 Å), and is 6.3 Å thick, with its lowest 42% of atoms held and Al and Cu outermost. In rev-vdW-DF2 its surface energy is 20% above that of the lowest face that was tried, (001), at chemical potentials midway between those of the film's equilibria with its two neighbouring solids. In rev-vdW-DF2's tests of this slab with Cl, CO and an adatom, a finer k-mesh than the energies' moved an energy of adsorption by up to 0.03 eV (2.5%), a wider cell (where the site was the same) by 0.01 eV (1.1%), and more held layers by 0.11 eV (10.4%), where the percentages are of those energies' mean size. By rev-vdW-DF2's static energies this ending would take up more Al even at the film's Al-poor limit, so a lone fragment here binds to a face that would probably be partly covered. The film is taken to be this form of the crystal, though it may grow in another, or be amorphous.", "method": "Plane-wave PAW DFT. rev-vdW-DF2 made the structures and vibrations, from starts that learned potentials proposed, and r²SCAN+rVV10, optB88-vdW and RPBE are single points on those structures. optB88-vdW is close kin to rev-vdW-DF2, so their agreement shows little, and RPBE has no dispersion, so it binds large fragments too weakly. A star marks what is adsorbed. Each fragment is alone in its cell on a clean face, where a film that grows is crowded and rough. Energies are electronic, with no zero-point energy unless they say so. The slab is Al64Cu32, with its lowest 40 atoms held, in a cell of 1.88 nm² by 25 Å, with a dipole correction. Its k-mesh is 2×2 shifted for structures and 2×2 shifted for energies, which are extrapolated from a Gaussian smearing of 0.2 eV. Each energy had a search for lower electronic states. rev-vdW-DF2's also tested for a magnet, and the other methods have spin only where it found one. Free molecules and solids were relaxed in rev-vdW-DF2 too, in cells and meshes of their own, and each method has one cutoff for them and the slab. Atoms count as bonded within 1.22 times the sum of their covalent radii plus 0.1 Å, and hollows of different stacking aren't told apart. Wavenumbers are with the slab held still, so by the reduced mass the stretch of a bond to one of its atoms is too low, by up to about half where that atom is much the lighter.", "search": "The learned potential PET-MAD relaxed 112 starts, which were made by bringing the free molecule down onto the face, so a form that lies behind a barrier isn't among them. It then tried 96 changes to the lowest. Another learned potential relaxed 144 more starts. DFT relaxed 4 of the proposed structures.", "known_errors": ["Against 9 binding energies of H, O and small molecules on Ru, Rh and Ir, derived from measurements, the mean absolute error was 0.33 eV (29% of the mean size) in rev-vdW-DF2, 0.49 (43%) in r²SCAN+rVV10, 0.33 (29%) in optB88-vdW and 0.29 (25%) in RPBE. In rev-vdW-DF2, all of them were too strong. RPBE's error is mostly that of NH₃ and two alkanes, which it binds too weakly or not at all. In rev-vdW-DF2, 7 differences between them of over 0.2 eV (0.61 on average) were 25% off, and 100% had the right sign. So rev-vdW-DF2 missed our pass mark (0.2 eV and 25%, with differences under 50% off and 85% right in sign). Trends between faces are barely tested. No measured case had a halogen, a precursor or a large ligand, or was on Mo or a compound.", "In all 26 whole reactions that were checked against tabulated enthalpies (of metal halides, carbonyls and RuO₄), all four methods put the way from the gaseous precursor to the film too far uphill, by a mean 1.6 to 1.9 eV a molecule (47% to 57% of the mean size). Their spread doesn't show this error, and how it's shared among the steps is unknown.", "A random 75 early fragments were searched again, about three times as hard and from another seed. In rev-vdW-DF2 that found a state over 0.1 eV lower (3% of a mean formation energy) in 6 of them, by at most 0.8 eV. The larger ones among them had had about 50 to 65 starts on PET-MAD, where later ones have 112."], "first_starts_that_became_something_else_on_PET-MAD": {"Cu(hfac)* + hfac*": 21, "Cu* + 2 hfac*": 1}, "adsorption_energy_eV": {"reaction": "Cu(hfac)2(g) → Cu(hfac)2*", "unpaired_electrons_in_the_gas": 1, "rev-vdW-DF2": -3.84, "r²SCAN+rVV10": -4.08, "optB88-vdW": -4.2, "RPBE": -1.6, "range": "2.60 eV, 76% of their mean size (0.36 eV without RPBE)", "signs": "agree"}, "formation_energy_eV": {"reaction": "Cu(solid) + 4 H2O(g) + 10 CH4(g) + 12 HF(g) → Cu(hfac)2* + 29 H2(g)", "rev-vdW-DF2": 16.71, "r²SCAN+rVV10": 17.83, "optB88-vdW": 15.74, "RPBE": 22.05, "range": "6.31 eV, 35% of their mean size (2.09 eV without RPBE)", "signs": "agree"}, "desorption": {"about": "Whole, by detailed balance with an ideal gas, assuming that every collision sticks with no barrier, on 15 sites a nm². It may react sooner. The adsorbate's atoms vibrate harmonically on a rigid slab, with imaginary modes and those under 50 cm⁻¹ raised to that, which understates the entropy of what is loosely bound.", "°C": [200, 300, 400], "rev-vdW-DF2_zero_point_change_on_adsorbing_eV": -0.08, "free_energy_of_adsorption_at_10_Pa_eV": {"rev-vdW-DF2": [-2.45, -2.16, -1.87], "r²SCAN+rVV10": [-2.69, -2.4, -2.11], "optB88-vdW": [-2.81, -2.52, -2.23], "RPBE": [-0.2, 0.09, 0.38]}, "log10_rate_constant_per_s": {"rev-vdW-DF2": [-22.5, -15.4, -10.5], "r²SCAN+rVV10": [-25.1, -17.6, -12.3], "optB88-vdW": [-26.4, -18.6, -13.2], "RPBE": [1.4, 4.3, 6.3], "range": [27.8, 22.9, 19.5], "range_without_RPBE": [3.9, 3.2, 2.7]}}, "in_rev-vdW-DF2": {"bonded": "Cu to 4 Al and 1 Cu; O to 1 Al (×2); O to 1 Al and 1 Cu", "bonds_to_the_slab_Å": {"Cu1–Al(s)": [2.41, 2.53, 2.57, 2.98], "Cu1–Cu(s)": [2.48], "O2–Al(s)": [1.86], "O7–Al(s)": [1.85], "O7–Cu(s)": [2.23], "O16–Al(s)": [1.8]}, "own_bonds_Å": {"O2–C3": 1.33, "C3–C4": 1.39, "C4–C6": 1.39, "C6–O7": 1.33, "C6–C8": 1.51, "C8–F9": 1.35, "C8–F10": 1.36, "C8–F11": 1.36, "C3–C12": 1.51, "C12–F13": 1.37, "C12–F14": 1.35, "C12–F15": 1.35, "O16–C17": 1.29, "C17–C18": 1.38, "C18–C20": 1.42, "Cu1–O21": 1.98, "C20–O21": 1.26, "C20–C22": 1.55, "C22–F23": 1.35, "C22–F24": 1.36, "C22–F25": 1.35, "C17–C26": 1.54, "C26–F27": 1.35, "C26–F28": 1.35, "C26–F29": 1.36}, "bader_charge_e": -3.04, "bader_charges_e": {"Cu1": -0.45, "O2": -1.31, "C3": 0.64, "C4": 0.03, "C6": 0.63, "O7": -1.31, "C8": 1.73, "F9": -0.63, "F10": -0.63, "F11": -0.63, "C12": 1.73, "F13": -0.62, "F14": -0.63, "F15": -0.62, "O16": -1.35, "C17": 0.76, "C18": -0.01, "C20": 0.86, "O21": -1.13, "C22": 1.74, "F23": -0.64, "F24": -0.62, "F25": -0.63, "C26": 1.75, "F27": -0.63, "F28": -0.63, "F29": -0.64}, "work_function_eV": {"clean": 4.58, "with_it": 4.84}, "d_band_centre_of_the_bonded_atoms_when_clean_eV": -3.3, "moment_of_the_cell_μB": 0.53, "largest_move_of_a_slab_atom_Å": 0.41, "wavenumbers_cm-1": "20 22 24 26 27 29 33 35 38 41 60 75 81 88 92 101 103 104 117 142 143 156 164 193 197 217 247 252 256 259 266 295 304 322 338 361 379 441 464 468 479 484 498 502 505 550 576 583 586 622 631 635 664 674 708 710 716 784 785 819 832 877 911 1019 1026 1042 1050 1061 1066 1069 1109 1114 1125 1141 1147 1198 1209 1219 1242 1299 1409 1438 1491 1504 1551 3128 3144", "poses_and_their_eV_above_it_on_the_structures_mesh": [["Cu to 4 Al and 1 Cu; O to 1 Al (×2); O to 1 Al and 1 Cu", 0.0], ["Cu to 4 Al and 1 Cu; O to 1 Al (×3)", 0.01]], "structure_Å": "Cu1 0.00 0.00 0.46; O2 -2.05 0.48 1.39; C3 -2.24 0.39 2.71; C4 -2.89 -0.66 3.33; H5 -2.95 -0.68 4.42; C6 -3.44 -1.72 2.61; O7 -3.50 -1.77 1.29; C8 -4.01 -2.93 3.30; F9 -4.16 -2.74 4.63; F10 -3.21 -4.02 3.14; F11 -5.22 -3.27 2.78; C12 -1.78 1.61 3.48; F13 -2.72 2.60 3.42; F14 -0.64 2.14 2.98; F15 -1.58 1.33 4.78; O16 2.95 1.07 1.71; C17 3.19 0.49 2.84; C18 2.47 -0.49 3.49; H19 2.94 -0.91 4.38; C20 1.19 -1.00 3.16; O21 0.35 -0.56 2.33; C22 0.67 -2.20 3.99; F23 -0.02 -3.05 3.20; F24 -0.17 -1.77 4.96; F25 1.67 -2.90 4.58; C26 4.52 0.94 3.46; F27 4.71 2.27 3.28; F28 4.59 0.68 4.79; F29 5.56 0.30 2.87; Al(s) 0.14 -0.17 -1.94; Al(s) -0.28 -2.74 -0.67; Al(s) -0.61 2.19 -0.73; Cu(s) 1.86 -1.41 -0.38; Al(s) 2.16 1.27 0.10; Al(s) -2.99 -0.46 0.09; Cu(s) -2.84 -3.16 -0.32"}, "doubts": ["Some of these results are doubtful; see the notes after them."], "notes_on_the_results": {"doubts": ["In DFT 1 of its 4 starts didn't stay whole, and the lowest of those became Cu(hfac)* + hfac*, so this minimum may be a high and short-lived one, whose energy is no guide to how strongly the face binds it."]}, "run_times": ["a search for a fragment's poses with the learned potential PET-MAD (125 atoms): 2,311 s on 16 vCPUs (AMD EPYC).", "relaxations with a learned potential, and not DFT (125 atoms): 63 s on one shared H100.", "rev-vdW-DF2 relaxation of a slab, 5 runs (96 to 125 atoms): 142 to 1,776 s each on 16 vCPUs (AMD EPYC, Intel Xeon).", "rev-vdW-DF2 single point on a slab, with a search for lower electronic states, 3 runs (96 to 125 atoms): 40 to 347 s each on 16 vCPUs (AMD EPYC, Intel Xeon).", "r²SCAN+rVV10 single point on a slab, with a search for lower electronic states, 2 runs (96 to 125 atoms): 136 to 511 s each on 16 vCPUs (Intel Xeon).", "optB88-vdW single point on a slab, with a search for lower electronic states, 2 runs (96 to 125 atoms): 31 to 268 s each on 16 vCPUs (AMD EPYC).", "RPBE single point on a slab, with a search for lower electronic states, 2 runs (96 to 125 atoms): 27 to 141 s each on 16 vCPUs (AMD EPYC).", "rev-vdW-DF2 force constants of an adsorbate by finite differences in the DFT code, 5 runs (125 atoms): 1,606 to 3,893 s each on 16 vCPUs (AMD EPYC, Intel Xeon)."]}